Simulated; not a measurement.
{"formula": "Ba3InB9O18", "space_group": "P6_3/m", "property": "Seebeck coefficient against doping and temperature", "of": {"carriers": "holes"}, "method": {"name": "Boltzmann equation at a constant relaxation time, on r²SCAN's bands with spin–orbit coupling", "program": "The DFT code and BoltzTraP2 26.3.1", "known_error": "In our only tests with gaps over 1 eV in r²SCAN, on three oxides and TiCoSb, whose gaps reach 2.2 eV, it fell short of all 14 measured coefficients, typically by a third. Our checks add no k-points between the lines that a note describes, so a value can occasionally be off by several times what they show, above all where many bands cross near an edge, as in a supercell."}, "notes": ["Each mass is that of one parabolic band with as many holes and the same conductivity or Seebeck coefficient.", "While one sign of carrier conducts, the coefficient depends on how the relaxation time changes with energy, and not on its length. The second set of values has scattering in proportion to the density of states, which in doped crystals missed measurements by more, nearly always falling short, and sometimes had the wrong sign.", "Doping only moves the Fermi level in the static crystal's bands, which is crude at 10²¹ per cm³. Phonon drag and polarons are left out, and whether the crystal can be so doped or so heated isn't calculated.", "The remaining notes are on the crystal's structure and ground state.", "The gap in r²SCAN is typically 20 to 30% too narrow, by our tests."], "caution": "Some of these results are doubtful; see the notes after them.", "values": {"net_doping_per_cm3": [1e+18, 1e+19, 1e+20, 1e+21], "seebeck_coefficient_microvolt_per_K": {"300 K": [706, 508, 310, 113], "600 K": [761, 562, 364, 166], "900 K": [794, 596, 398, 200]}, "seebeck_coefficient_with_scattering_by_density_of_states_microvolt_per_K": {"300 K": [691, 493, 296, 117], "600 K": [758, 560, 362, 166], "900 K": [789, 590, 392, 193]}, "seebeck_coefficient_by_axis_microvolt_per_K": {"a": {"300 K": [706, 508, 310, 113], "600 K": [760, 562, 364, 166], "900 K": [794, 595, 397, 199]}, "c": {"300 K": [718, 519, 320, 124], "600 K": [873, 674, 478, 297], "900 K": [null, null, null, null]}}, "conductivity_over_relaxation_time_1e18_per_ohm_m_s": {"300 K": [0.0061, 0.061, 0.6, 5.1], "600 K": [0.0044, 0.044, 0.44, 3.9], "900 K": [0.0035, 0.035, 0.35, 3.2]}, "conductivity_over_relaxation_time_by_axis_1e18_per_ohm_m_s": {"a": {"300 K": [0.0091, 0.091, 0.89, 7.6], "600 K": [0.0066, 0.066, 0.65, 5.8], "900 K": [0.0053, 0.052, 0.52, 4.8]}, "c": {"300 K": [3.1e-05, 0.00031, 0.003, 0.026], "600 K": [3.5e-05, 0.00035, 0.0035, 0.038], "900 K": [null, null, null, null]}}, "fermi_level_below_the_valence_band_top_eV": {"300 K": [-0.16, -0.1, -0.04, 0.04], "600 K": [-0.37, -0.25, -0.13, 0.01], "900 K": [-0.59, -0.41, -0.23, -0.04]}, "conductivity_mass_in_electron_masses": {"300 K": [4.6, 4.7, 4.7, 5.6], "600 K": [6.4, 6.4, 6.5, 7.2], "900 K": [8.0, 8.0, 8.1, 8.8]}, "seebeck_mass_in_electron_masses": {"300 K": [5.2, 5.2, 5.1, 4.2], "600 K": [4.0, 4.0, 3.9, 3.6], "900 K": [3.4, 3.4, 3.4, 3.2]}, "highest_power_factor_over_relaxation_time_1e10_W_per_m_K2_s": {"300 K": 8.3, "600 K": 11, "900 K": 13}, "doping_at_that_power_factor_per_cm3": {"300 K": 4e+20, "600 K": 8e+20, "900 K": 1e+21}, "seebeck_coefficient_at_that_power_factor_microvolt_per_K": {"300 K": 185, "600 K": 189, "900 K": 200}, "gap_of_these_bands_eV": 5.65}, "structure": {"cell": {"a": 7.169, "c": 16.518}, "sites": [["Ba", "2a", 0, 0, 0.25], ["Ba", "4f", "1/3", "2/3", 0.1276], ["In", "2b", 0, 0, 0], ["B", "6h", 0.4945, 0.1153, 0.25], ["B", "12i", 0.1672, 0.446, 0.5788], ["O", "6h", 0.0839, 0.4155, 0.25], ["O", "6h", 0.4567, 0.2899, 0.25], ["O", "12i", 0.0067, 0.2438, 0.5796], ["O", "12i", 0.1208, 0.6147, 0.5783]], "relaxed_in": "r²SCAN", "starting_structure": "a calculated one from the Materials Project"}, "ground_state": {"method": "r²SCAN", "program": "dft", "energy_above_hull_meV_per_atom": 4, "magnetic_order": "none"}, "notes_on_the_results": {"notes": ["The bands have a gap of 5.65 eV, against a gap of 5.66 eV without spin–orbit coupling.", "The sums count the calculated bands' states within 1.2 eV of the band edges, with BoltzTraP2's limit on the Fermi function's argument (fd._FD_XMAX) set to 60. For the second set, our script finds the mean squared velocity at each energy in bins of 0.005 meV, on up to eight randomly shifted k-meshes.", "BoltzTraP2 interpolated the bands from 49 k-points that symmetry leaves distinct, and misses further points near the edges by about 3 meV. The crystal's lattice planes lie up to 16.5 Å apart, so each k-point near a band edge was put on a line of 12 across the zone, at right angles to those planes. As a check, the sums were repeated with lines of half as many, and with a Fourier series that is smoother from one line to the next, each time with other random shifts. That changes the given tables of Seebeck coefficients and conductivities by 4% or less, with a coefficient's size taken as at least 86 μV/K and at most 500. Any that it changes by over 5%, or doesn't give, is null, as is an axis's coefficient wherever its conductivity is. So is any mass or power factor that rests on one, or itself changes by over 10%, or whose best doping isn't settled.", "The values without an axis are for grains of all orientations side by side. It can conduct under 5% as well along c as it does at best, so the coefficient there is of little use.", "The highest power factor is sought among the dopings of 10¹⁷ to 10²¹ per cm³ that give the coefficient the carriers' own sign, and leave the Fermi level within 0.5 eV of the gap. At 900 K it is still rising at one of those limits."]}, "run_times": {"this_property": ["r²SCAN+SOC single point with band energies, 2 runs (62 atoms, 32 k-points): 30 s (bands at 12 k-points) and 2.9 min (bands at 43 k-points) on 16 vCPUs.", "r²SCAN+SOC single point with band energies (62 atoms, 32 k-points, bands at 40 k-points): 4.9 min on 16 vCPUs (Intel Xeon).", "BoltzTraP2, band interpolation and Boltzmann transport, 3 runs (62 atoms, 32 bands): from 19 s (28 irreducible k-points) to 21 s (49 irreducible k-points) on 4 vCPUs (AMD EPYC), summing to 61 s.", "Together these used 2.3 vCPU-hours."]}}